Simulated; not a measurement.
{"material": "amorphous Si₀.₉Sn₀.₁O₂ on monolayer MoSe₂", "family": "amorphous insulators on monolayer channels", "design": {"channel": "MoSe2", "host": "Si", "guest": "Sn", "share": 0.1, "nitrogen": 0}, "what": "one cell of amorphous Si₀.₉Sn₀.₁O₂", "formula": "Sn4O78Si35", "method": "Quenched from the melt with the learned potential PET-MAD, which also gave the vibrations, and relaxed with its cell in r²SCAN (our DFT code). The gap with vibrations is from one snapshot, so its difference from the gap at rest is noisy. A gap is at Γ. It passes over one filled level for every 20 anions, and up to as many empty ones that are spread over fewer than ten atoms. The optical permittivity is from r²SCAN in VASP.", "check_against_measurements": {"summary": "This method failed its check, against 20 barriers for holes by photoemission on MoS₂ and WS₂ of one or more layers. A change of insulator was 1.31 eV off (root mean square), where 0.5 was allowed and predicting no change gives 1.28. The values were 1.0 eV off, and the worst, one each of TiO₂ and ZnO, 2.5 eV. Three changes of channel on silica were 0.95 eV off, against 0.57. Six conduction edges by internal photoemission were from 0.4 eV too low to 1.4 eV too high. These figures are from before hydrogen was tethered to the anions in the melt. The channel's gap, which the barrier for electrons subtracts, is unchecked, as are the density, the permittivity and the bonds.", "properties": {}}, "caveats": ["By our own rule, a cell is partly crystallised if its cations' strongest Bragg peak is over half a perfect crystal's. Glassy ones have 0.15 to 0.4 of it, and some lie between.", "The hybrid's gaps of these glasses can miss those of real films by about 2 eV either way. Silica's is 9.9 eV against a measured 8.9 (Afanas'ev and Stesmans, 2000)."], "quench_ps": 13.8, "partly_crystallised": false, "density_g_cm3": 2.354, "optical_permittivity_zz": 2.135, "gap_ev": {"r2scan": 3.727, "hse06": 4.903, "dielectric_dependent_pbe0": 8.002, "dielectric_dependent_pbe0_with_vibrations": 7.85}, "cations": {"Si": {"anions_around": 4.0, "median_bond_angstrom": 1.62}, "Sn": {"anions_around": 4.5, "median_bond_angstrom": 1.958}}, "largest_force_left_ev_angstrom": 0.048, "structure_from_learned_potential": {"lattice_angstrom": [[12.412, 0.0, 0.0], [0.0, 12.412, 0.0], [0.0, 0.0, 12.412]], "sites_fractional": [["O", 0.7305, 0.9079, 0.1062], ["O", 0.2342, 0.0495, 0.6247], ["O", 0.6349, 0.5645, 0.6165], ["O", 0.7659, 0.582, 0.3525], ["O", 0.9649, 0.3703, 0.7542], ["O", 0.4345, 0.0569, 0.2115], ["O", 0.6957, 0.6737, 0.1771], ["Sn", 0.0984, 0.3238, 0.822], ["O", 0.4525, 0.3843, 0.3863], ["O", 0.9499, 0.9357, 0.3553], ["O", 0.599, 0.3692, 0.5722], ["O", 0.7371, 0.016, 0.7019], ["O", 0.4331, 0.3186, 0.6944], ["O", 0.2585, 0.7049, 0.6151], ["Si", 0.0962, 0.4495, 0.0495], ["O", 0.2641, 0.7174, 0.9898], ["Si", 0.368, 0.6427, 0.6476], ["Si", 0.293, 0.0085, 0.7331], ["O", 0.1078, 0.4547, 0.5245], ["O", 0.3905, 0.0844, 0.7789], ["O", 0.1277, 0.0862, 0.0222], ["Si", 0.1374, 0.3284, 0.5129], ["O", 0.3455, 0.2017, 0.3621], ["Si", 0.7357, 0.3888, 0.0017], ["Si", 0.7412, 0.989, 0.2073], ["O", 0.682, 0.2702, 0.9929], ["Si", 0.3789, 0.9958, 0.1118], ["O", 0.9546, 0.1428, 0.3856], ["O", 0.567, 0.8756, 0.6981], ["Si", 0.1594, 0.0656, 0.1471], ["Si", 0.9235, 0.4829, 0.1162], ["Si", 0.8006, 0.6512, 0.248], ["O", 0.1618, 0.8785, 0.5226], ["O", 0.073, 0.1683, 0.8285], ["O", 0.762, 0.802, 0.6814], ["O", 0.2085, 0.5161, 0.0613], ["Si", 0.9532, 0.0491, 0.2921], ["O", 0.2523, 0.3233, 0.579], ["O", 0.6464, 0.4843, 0.0022], ["O", 0.6081, 0.064, 0.9787], ["Si", 0.7535, 0.143, 0.6752], ["O", 0.8099, 0.2172, 0.7681], ["Si", 0.8374, 0.5519, 0.4557], ["O", 0.0323, 0.42, 0.163], ["O", 0.5374, 0.4916, 0.2174], ["Si", 0.769, 0.7548, 0.5613], ["O", 0.2598, 0.7353, 0.402], ["O", 0.2037, 0.1667, 0.2178], ["O", 0.8177, 0.407, 0.1038], ["Si", 0.456, 0.836, 0.7522], ["Si", 0.2617, 0.6335, 0.3203], ["Si", 0.5366, 0.1388, 0.217], ["Si", 0.6929, 0.8977, 0.738], ["O", 0.8372, 0.6439, 0.5494], ["O", 0.1168, 0.3473, 0.9754], ["O", 0.831, 0.8443, 0.4925], ["O", 0.5628, 0.5624, 0.4154], ["Si", 0.2207, 0.1794, 0.3472], ["O", 0.4221, 0.7065, 0.7529], ["O", 0.2059, 0.0025, 0.833], ["Si", 0.9614, 0.1494, 0.5186], ["Si", 0.5805, 0.1898, 0.9981], ["O", 0.0538, 0.0333, 0.2122], ["O", 0.3818, 0.06, 0.9984], ["O", 0.4123, 0.6106, 0.0697], ["O", 0.0308, 0.0444, 0.5579], ["Si", 0.8443, 0.8617, 0.3661], ["Si", 0.6953, 0.4489, 0.6029], ["O", 0.4873, 0.2221, 0.9096], ["O", 0.818, 0.3902, 0.9015], ["O", 0.1585, 0.2855, 0.3916], ["O", 0.2347, 0.3864, 0.7751], ["O", 0.6437, 0.0708, 0.2063], ["Sn", 0.5845, 0.5904, 0.1018], ["O", 0.6501, 0.7383, 0.5072], ["Si", 0.2774, 0.6228, 0.082], ["O", 0.0865, 0.6731, 0.506], ["Si", 0.1535, 0.0094, 0.5286], ["O", 0.3718, 0.5678, 0.3289], ["O", 0.451, 0.8861, 0.0905], ["Sn", 0.6197, 0.9036, 0.9947], ["O", 0.7385, 0.9219, 0.3195], ["O", 0.7038, 0.8814, 0.865], ["O", 0.8403, 0.1517, 0.5728], ["O", 0.3508, 0.5135, 0.6589], ["O", 0.5256, 0.2163, 0.1141], ["Si", 0.3191, 0.3849, 0.6757], ["O", 0.757, 0.4142, 0.7099], ["O", 0.4679, 0.867, 0.8802], ["Si", 0.164, 0.109, 0.8996], ["O", 0.9568, 0.5333, 0.4104], ["Si", 0.5747, 0.6334, 0.5223], ["O", 0.2543, 0.9733, 0.1438], ["O", 0.8921, 0.5888, 0.1808], ["O", 0.8626, 0.7558, 0.2938], ["O", 0.474, 0.2122, 0.5217], ["O", 0.851, 0.0609, 0.2117], ["O", 0.3505, 0.8951, 0.7043], ["Si", 0.4548, 0.2556, 0.4011], ["Si", 0.5337, 0.2691, 0.6215], ["Si", 0.1913, 0.7522, 0.5129], ["Si", 0.0778, 0.5556, 0.4478], ["O", 0.5738, 0.7315, 0.0076], ["Si", 0.483, 0.4999, 0.3343], ["O", 0.4544, 0.669, 0.5546], ["O", 0.5477, 0.2064, 0.3257], ["O", 0.2502, 0.6752, 0.1974], ["O", 0.2655, 0.1953, 0.9012], ["O", 0.6285, 0.189, 0.6655], ["O", 0.9911, 0.5193, 0.0058], ["Sn", 0.4162, 0.7613, 0.9891], ["Si", 0.3856, 0.1433, 0.8965], ["O", 0.1601, 0.5565, 0.3468], ["O", 0.1875, 0.0717, 0.4172], ["Si", 0.8395, 0.3449, 0.7826], ["O", 0.0363, 0.254, 0.5549], ["O", 0.7839, 0.4458, 0.5072]]}, "structure_after_r2scan": {"lattice_angstrom": [[12.168, -0.121, -0.048], [-0.121, 12.113, -0.191], [-0.048, -0.191, 12.952]], "sites_fractional": [["O", 0.763, 0.9154, 0.0982], ["O", 0.234, 0.0487, 0.6333], ["O", 0.6339, 0.5867, 0.6147], ["O", 0.7644, 0.5771, 0.355], ["O", 0.9592, 0.3962, 0.7483], ["O", 0.399, 0.0641, 0.1994], ["O", 0.7346, 0.6617, 0.1696], ["Sn", 0.0924, 0.3376, 0.8053], ["O", 0.504, 0.3713, 0.371], ["O", 0.9495, 0.9467, 0.332], ["O", 0.5877, 0.383, 0.5829], ["O", 0.7342, 0.0257, 0.7156], ["O", 0.4272, 0.308, 0.6875], ["O", 0.254, 0.7039, 0.6087], ["Si", 0.1082, 0.4432, 0.0481], ["O", 0.2689, 0.6922, 0.9992], ["Si", 0.3666, 0.6447, 0.6411], ["Si", 0.2836, 0.0113, 0.7437], ["O", 0.12, 0.4646, 0.5228], ["O", 0.3847, 0.0883, 0.7919], ["O", 0.1074, 0.1151, 0.0201], ["Si", 0.136, 0.3329, 0.5109], ["O", 0.3454, 0.2262, 0.3524], ["Si", 0.7395, 0.3912, 0.9979], ["Si", 0.7286, 0.969, 0.2093], ["O", 0.6879, 0.2675, 0.9891], ["Si", 0.3397, 0.9899, 0.1084], ["O", 0.942, 0.1525, 0.3928], ["O", 0.5647, 0.8754, 0.7115], ["Si", 0.1275, 0.0882, 0.1419], ["Si", 0.9385, 0.4676, 0.1243], ["Si", 0.8227, 0.6339, 0.2573], ["O", 0.175, 0.8827, 0.5113], ["O", 0.0662, 0.1807, 0.8246], ["O", 0.7691, 0.8184, 0.6659], ["O", 0.2295, 0.4916, 0.0789], ["Si", 0.9281, 0.0697, 0.2916], ["O", 0.2515, 0.3166, 0.5723], ["O", 0.6472, 0.4857, 0.0065], ["O", 0.618, 0.0528, 0.9719], ["Si", 0.7517, 0.1492, 0.674], ["O", 0.8053, 0.2355, 0.7594], ["Si", 0.8334, 0.551, 0.458], ["O", 0.0421, 0.3841, 0.144], ["O", 0.5498, 0.5098, 0.2249], ["Si", 0.7754, 0.7718, 0.5491], ["O", 0.273, 0.7222, 0.404], ["O", 0.1898, 0.1705, 0.2264], ["O", 0.8242, 0.4044, 0.0953], ["Si", 0.4517, 0.8325, 0.764], ["Si", 0.2686, 0.6171, 0.3225], ["Si", 0.525, 0.1055, 0.2137], ["Si", 0.6962, 0.8997, 0.7376], ["O", 0.8393, 0.6559, 0.5392], ["O", 0.1184, 0.3658, 0.9494], ["O", 0.8418, 0.8581, 0.4796], ["O", 0.5608, 0.573, 0.421], ["Si", 0.2201, 0.1867, 0.3481], ["O", 0.4177, 0.7009, 0.7489], ["O", 0.1908, 0.0129, 0.8361], ["Si", 0.9585, 0.1521, 0.5191], ["Si", 0.5901, 0.179, 0.0051], ["O", 0.008, 0.0783, 0.1933], ["O", 0.3649, 0.0449, 0.9972], ["O", 0.432, 0.6064, 0.0714], ["O", 0.0348, 0.0476, 0.5476], ["Si", 0.8571, 0.855, 0.3563], ["Si", 0.6878, 0.4655, 0.6091], ["O", 0.4856, 0.2146, 0.9347], ["O", 0.8161, 0.4031, 0.8978], ["O", 0.1486, 0.2888, 0.3933], ["O", 0.2338, 0.3914, 0.7601], ["O", 0.6006, 0.9981, 0.2005], ["Sn", 0.5994, 0.596, 0.1089], ["O", 0.6517, 0.7568, 0.5009], ["Si", 0.2947, 0.607, 0.0915], ["O", 0.0843, 0.68, 0.4916], ["Si", 0.1627, 0.0153, 0.528], ["O", 0.3682, 0.5337, 0.3387], ["O", 0.3952, 0.8713, 0.1082], ["Sn", 0.6554, 0.8973, 0.9867], ["O", 0.7412, 0.8837, 0.3017], ["O", 0.7227, 0.8677, 0.8552], ["O", 0.8392, 0.1477, 0.5767], ["O", 0.3564, 0.511, 0.6436], ["O", 0.5564, 0.1909, 0.1254], ["Si", 0.319, 0.3826, 0.6656], ["O", 0.7487, 0.4399, 0.7152], ["O", 0.4739, 0.8536, 0.8883], ["Si", 0.1522, 0.1249, 0.9025], ["O", 0.9531, 0.5174, 0.4202], ["Si", 0.5734, 0.6508, 0.5216], ["O", 0.2089, 0.9826, 0.1328], ["O", 0.9169, 0.5536, 0.2159], ["O", 0.8929, 0.7387, 0.3058], ["O", 0.4782, 0.2126, 0.5099], ["O", 0.8046, 0.0766, 0.2433], ["O", 0.342, 0.8933, 0.7259], ["Si", 0.4688, 0.2458, 0.3909], ["Si", 0.5296, 0.2693, 0.6136], ["Si", 0.1981, 0.752, 0.5049], ["Si", 0.0773, 0.5551, 0.4429], ["O", 0.5832, 0.7502, 0.0311], ["Si", 0.496, 0.4971, 0.3361], ["O", 0.4528, 0.6859, 0.5556], ["O", 0.5461, 0.1632, 0.3251], ["O", 0.274, 0.6597, 0.2054], ["O", 0.2635, 0.2038, 0.913], ["O", 0.6263, 0.1904, 0.6535], ["O", 0.0078, 0.5315, 0.0328], ["Sn", 0.4178, 0.7615, 0.9995], ["Si", 0.3785, 0.1389, 0.91], ["O", 0.1532, 0.5512, 0.3406], ["O", 0.202, 0.0811, 0.4249], ["Si", 0.8329, 0.3665, 0.7792], ["O", 0.0313, 0.263, 0.5569], ["O", 0.7752, 0.4509, 0.5163]]}, "run_times": ["r²SCAN and HSE06 on the channel in our DFT code, 2 runs (3 to 12 atoms): 10 to 58 s each on 16 vCPUs (AMD EPYC).", "melt, quench and vibrations of the glass with PET-MAD, 6 runs (117 atoms): 1,488 to 1,783 s each on 4 vCPUs (Intel Xeon).", "r²SCAN relaxation of the glass in our DFT code, 6 runs (117 atoms): 205 to 580 s each on 16 vCPUs (AMD EPYC, Intel Xeon).", "levels of the glass in our DFT code, once with HSE06 and twice with dielectric-dependent PBE0, 6 runs (117 atoms): 222 to 464 s each on 16 vCPUs (AMD EPYC).", "melt and quench of the film with PET-MAD, 16 runs (150 atoms): 1,483 to 2,950 s each on 4 vCPUs (AMD EPYC, Intel Xeon).", "relaxation of the sheet on the film with PET-MAD and D3, 16 runs (186 atoms): 388 to 868 s each on 4 vCPUs (AMD EPYC, Intel Xeon).", "r²SCAN+rVV10 relaxation of the stack in our DFT code, 16 runs (186 atoms): 90 to 1,015 s each on 16 vCPUs (AMD EPYC, Intel Xeon)."]}